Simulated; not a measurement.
{"formula": "Mg(ClO4)2·2H2O", "space_group": "C2/m", "property": "phonon spectrum", "method": {"name": "harmonic phonons by finite displacements in r²SCAN+rVV10", "program": "Our DFT code for the forces and phonopy 4.13 for the interpolation, with our own scripts for the force constants and sums", "known_error": "In our tests of r²SCAN, 11 of 136 crystals with a measured structure had an imaginary mode, and in 7 crystals whose lowest mode was at 20i to 73i cm⁻¹, VASP's lay within 9 cm⁻¹ of it."}, "notes": ["The force constants are from frozen waves at 6 distinct wavevectors, on a superlattice that is at least 10 Å across.", "The LO–TO splitting is from Born charges and ε∞ found by perturbation theory in our DFT code with r²SCAN.", "The optical frequencies at Γ are without the shift of the longitudinal modes.", "The zone's boundary is listed only where a wave doubles the cell.", "The dispersion's lines are in the reciprocal axes of the conventional cell, and run from Γ up to the wave that doubles the primitive cell. A point with * is interpolated, which is least sure for the lowest branches, and can make a real mode imaginary. At ζ = 0 the longitudinal modes have their shift for that direction.", "A negative frequency is an imaginary one.", "Wavevectors q are in the reciprocal axes of the conventional cell.", "The remaining notes are on the crystal's structure and ground state.", "The gap in r²SCAN+rVV10 is typically 20 to 30% too narrow, by our tests."], "caution": "Some of these results are doubtful; see the notes after them.", "values": {"has_imaginary_modes": true, "most_imaginary_frequency_cm-1": -61, "most_imaginary_at": "q = (1, 0, 0)", "highest_frequency_cm-1": 3812, "optical_frequencies_at_gamma_cm-1": [-56, 41, 47, 68, 90, 106, 142, 151, 157, 160, 165, 166, 179, 193, 193, 207, 282, 293, 316, 332, 361, 446, 448, 478, 492, 506, 519, 525, 603, 617, 627, 635, 645, 645, 973, 975, 1041, 1087, 1114, 1162, 1171, 1172, 1620, 1644, 3730, 3734, 3796, 3799], "highest_longitudinal_frequency_at_gamma_cm-1": 3811, "frequencies_at_zone_boundary_cm-1": {"q = (1, 0, 0)": [-61, 21, 28, 40, 51, 82, 94, 94, 103, 140, 144, 149, 154, 160, 166, 184, 186, 190, 272, 285, 308, 320, 352, 362, 447, 450, 478, 492, 509, 519, 525, 612, 616, 625, 638, 645, 647, 975, 976, 1040, 1088, 1167, 1169, 1178, 1178, 1620, 1658, 3731, 3735, 3796, 3799], "q = (0, 0, 1/2)": [-50, 25, 42, 71, 81, 82, 84, 106, 111, 142, 148, 150, 158, 158, 181, 181, 183, 186, 240, 292, 294, 352, 394, 397, 445, 451, 472, 485, 504, 521, 526, 611, 612, 627, 636, 643, 657, 973, 973, 1057, 1072, 1129, 1133, 1187, 1237, 1619, 1648, 3731, 3734, 3796, 3799], "q = (1, 0, 1/2)": [-41, -37, 56, 65, 73, 85, 101, 111, 116, 146, 147, 150, 152, 167, 174, 176, 182, 197, 278, 288, 289, 293, 360, 426, 443, 454, 474, 484, 504, 522, 526, 604, 617, 629, 635, 638, 657, 972, 973, 1058, 1071, 1125, 1132, 1190, 1233, 1619, 1657, 3729, 3738, 3796, 3798], "q = (1/2, 1/2, 1/2)": [-21, 70, 78, 79, 91, 104, 108, 112, 128, 130, 139, 162, 163, 168, 177, 184, 187, 219, 233, 292, 298, 350, 354, 372, 445, 445, 480, 489, 512, 520, 561, 602, 615, 631, 639, 643, 648, 968, 971, 1093, 1110, 1118, 1121, 1197, 1197, 1623, 1623, 3729, 3729, 3803, 3803], "q = (1/2, 1/2, 0)": [-20, -12, 20, 70, 81, 81, 109, 111, 138, 140, 150, 150, 154, 167, 168, 181, 182, 202, 202, 289, 299, 324, 332, 359, 440, 444, 482, 489, 503, 526, 579, 604, 622, 636, 637, 642, 650, 970, 973, 1074, 1120, 1137, 1166, 1174, 1174, 1624, 1625, 3728, 3731, 3808, 3810]}, "dispersion_cm-1": {"(ζ, 0, 0)": {"ζ = 0": [-56, 0, 0, 0, 41, 47, 68, 90, 106, 142, 151, 157, 162, 165, 166, 192, 193, 193, 278, 282, 293, 332, 342, 361, 446, 450, 478, 492, 512, 519, 525, 609, 617, 627, 635, 645, 647, 975, 976, 1041, 1087, 1162, 1170, 1172, 1186, 1620, 1657, 3730, 3736, 3796, 3799], "ζ = 1/2*": [-60, 20, 26, 34, 44, 68, 82, 94, 95, 138, 150, 153, 157, 163, 178, 180, 191, 192, 276, 281, 302, 326, 347, 362, 446, 450, 478, 492, 510, 519, 525, 610, 616, 626, 637, 645, 647, 975, 976, 1041, 1088, 1164, 1170, 1173, 1184, 1620, 1657, 3731, 3735, 3796, 3799], "ζ = 5/6*": [-61, 21, 28, 39, 50, 83, 90, 92, 102, 139, 145, 151, 154, 162, 168, 183, 187, 190, 273, 285, 307, 321, 352, 362, 447, 450, 478, 492, 509, 519, 525, 612, 616, 625, 638, 645, 647, 975, 976, 1040, 1088, 1166, 1169, 1176, 1180, 1620, 1658, 3731, 3735, 3796, 3799], "ζ = 1": [-61, 21, 28, 40, 51, 82, 94, 94, 103, 140, 144, 149, 154, 160, 166, 184, 186, 190, 272, 285, 308, 320, 352, 362, 447, 450, 478, 492, 509, 519, 525, 612, 616, 625, 638, 645, 647, 975, 976, 1040, 1088, 1167, 1169, 1178, 1178, 1620, 1658, 3731, 3735, 3796, 3799]}, "(0, ζ, 0)": {"ζ = 0": [-56, 0, 0, 0, 41, 47, 68, 90, 106, 143, 151, 157, 160, 165, 166, 179, 193, 200, 207, 282, 316, 319, 332, 361, 446, 448, 478, 497, 506, 519, 596, 603, 617, 627, 636, 645, 645, 973, 975, 1041, 1114, 1162, 1162, 1171, 1172, 1620, 1644, 3730, 3734, 3799, 3811], "ζ = 1/2*": [-20, 3, 11, 68, 76, 91, 106, 110, 139, 142, 150, 152, 157, 161, 166, 182, 185, 194, 209, 293, 295, 322, 334, 359, 440, 444, 482, 489, 503, 525, 579, 604, 622, 636, 636, 642, 650, 970, 973, 1073, 1127, 1132, 1165, 1172, 1177, 1625, 1625, 3728, 3731, 3807, 3810], "ζ = 1": [-61, 21, 28, 40, 51, 82, 94, 94, 103, 140, 144, 149, 154, 160, 166, 184, 186, 190, 272, 285, 308, 320, 352, 362, 447, 450, 478, 492, 509, 519, 525, 612, 616, 625, 638, 645, 647, 975, 976, 1040, 1088, 1167, 1169, 1178, 1178, 1620, 1658, 3731, 3735, 3796, 3799]}, "(0, 0, ζ)": {"ζ = 0": [-56, 0, 0, 0, 41, 53, 68, 90, 106, 142, 151, 157, 161, 165, 166, 183, 193, 193, 282, 293, 312, 332, 361, 413, 446, 455, 478, 492, 509, 519, 525, 609, 617, 627, 635, 645, 652, 975, 975, 1041, 1087, 1115, 1162, 1172, 1237, 1620, 1648, 3730, 3736, 3796, 3799], "ζ = 1/4*": [-53, -14, 20, 60, 64, 66, 83, 99, 102, 144, 145, 150, 161, 163, 171, 182, 191, 192, 267, 282, 299, 350, 376, 407, 446, 453, 475, 489, 506, 520, 526, 609, 616, 627, 636, 643, 656, 973, 975, 1047, 1082, 1119, 1152, 1178, 1237, 1620, 1648, 3730, 3735, 3796, 3799], "ζ = 1/2": [-50, 25, 42, 71, 81, 82, 84, 106, 111, 142, 148, 150, 158, 158, 181, 181, 183, 186, 240, 292, 294, 352, 394, 397, 445, 451, 472, 485, 504, 521, 526, 611, 612, 627, 636, 643, 657, 973, 973, 1057, 1072, 1129, 1133, 1187, 1237, 1619, 1648, 3731, 3734, 3796, 3799]}}, "density_of_states": {"bin_width_cm-1": 200, "percent_of_modes": [33, 12, 14, 12, 4, 11, 1, 0, 4, 0, 0, 0, 0, 0, 0, 0, 0, 0, 5, 3], "percent_imaginary": 1.9}, "mean_frequency_cm-1": null, "zero_point_energy_meV_per_atom": null, "vibrational_entropy_J_per_K_mol_atoms": null, "isochoric_heat_capacity_J_per_K_mol_atoms": null}, "structure": {"cell": {"a": 13.952, "b": 5.232, "c": 5.235, "beta": 108.26}, "sites": [["Mg", "2a", 0, 0, 0], ["H", "8j", 0.1539, 0.1484, 0.8249], ["Cl", "4i", 0.3754, 0, 0.6743], ["O", "4i", 0.1207, 0, 0.8675], ["O", "4i", 0.3243, 0, 0.8736], ["O", "4i", 0.3062, 0, 0.4061], ["O", "8j", 0.0598, 0.2756, 0.2922]], "relaxed_in": "r²SCAN+rVV10", "starting_structure": "a measured one from the Crystallography Open Database"}, "ground_state": {"method": "r²SCAN+rVV10", "program": "our DFT code", "energy_above_hull_meV_per_atom": 47, "magnetic_order": "none"}, "notes_on_the_results": {"notes": ["There are imaginary modes at 6 of the 6 wavevectors that were calculated. The lowest calculated mode is 61i cm⁻¹ at the zone-boundary point q = (1, 0, 0). It has 97% of its kinetic energy on O. O moves furthest. So the crystal would distort at 0 K, unless zero-point motion prevents it. Heat can make such a structure stable, which harmonic phonons can't show.", "The sums over the modes don't count as values, since they need every mode to be real. With every imaginary mode, which is 1.9% of all, taken as a real one of the same size, the sums over the zone give a mean frequency of 752 cm⁻¹, a zero-point energy of 139.9 meV per atom, and at 298 K an entropy of 19.1 and a heat capacity of 15.2 J/(K·mol of atoms). The lowest gap in the spectrum runs from 426 to 440 cm⁻¹.", "The remaining notes are on the crystal's structure and ground state.", "Its volume ends 6% smaller than in the measured structure from which it began. The calculation leaves out thermal and zero-point expansion."]}, "run_times": {"this_property": ["Our DFT code, r²SCAN+rVV10 single point (17 atoms, 72 k-points): 13 s on 4 vCPUs (AMD EPYC).", "Our DFT code, r²SCAN+rVV10 single point, 134 runs: from 7 s (17 atoms, 72 k-points) to 14 s (34 atoms, 36 k-points) on 16 vCPUs (AMD EPYC), summing to 24 min.", "Our DFT code, r²SCAN DFPT permittivity and Born charges with their ground state (17 atoms, 60 k-points, further k-points of its own for the field's response): 12 s on 16 vCPUs (AMD EPYC).", "phonopy, phonon spectrum and thermal properties from given force constants (17 atoms): 9 s on 4 vCPUs (AMD EPYC).", "phonopy, phonon density of states from given force constants (17 atoms): 5 s on 4 vCPUs (AMD EPYC).", "phonopy, phonon dispersion from given force constants (17 atoms): 2 s on 4 vCPUs (AMD EPYC).", "Together these used 6.5 vCPU-hours."]}}